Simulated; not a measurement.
{"formula": "Sc2CrRh9", "space_group": "P4/mmm", "property": "magnetocrystalline anisotropy and orbital moments", "method": {"name": "r²SCAN with spin–orbit coupling, in the projected form, by second variation, summed by tetrahedra", "program": "dft", "known_error": "On 20 ferromagnetic metals in our tests, given their measured structures and orders, it had the measured easy direction for 16 and the anisotropy constant within a factor of two for 10, but another order can reverse its sign. r²SCAN has no unique form for spins that can tilt. On 60 random magnets with small cells, in the DFT code but with smearing, older PAW data and coarser k-meshes, the spin–orbit part in its multicollinear form, which we trust less, differed from the projected form's by a median of 21%, and had the other sign for 6. In the projected form, second variation came within 10% of self-consistent runs for 56 of the 58 of those that had both."}, "notes": ["In the calculated order, spins are opposed in all of the Cr–Cr pairs at 3.85 Å and in none at 5.45 Å. The real crystal's pattern can be another.", "The anisotropy is for 0 K, and includes the dipolar energy. We haven't tested the orbital moments against measurements.", "The remaining notes are on the crystal's structure and ground state.", "r²SCAN puts the magnetic metals Cr, Fe and Co too low in energy beside many of their compounds, so one that has been made can seem unstable, most of all where that element is among its competing phases.", "r²SCAN can give a metal moments that are too large, or that the real one lacks, and can choose the wrong order."], "structure": {"cell": {"a": 3.852, "c": 11.632}, "sites": [["Sc", "2g", 0, 0, 0.3328], ["Cr", "1a", 0, 0, 0], ["Rh", "1c", 0.5, 0.5, 0], ["Rh", "2e", 0, 0.5, 0.5], ["Rh", "2h", 0.5, 0.5, 0.3293], ["Rh", "4i", 0, 0.5, 0.1569]], "relaxed_in": "r²SCAN", "starting_structure": "a calculated one from the Alexandria database"}, "values": {"anisotropy_constant_MJ_per_m3": -0.19, "anisotropy_energy_meV_per_magnetic_atom": -0.2, "easy_plane_at_right_angles_to": "c", "direction_is_clear_of_the_k_point_error": true, "orbital_moments_μB": {"spins along c": {"Cr": 0.009}, "spins along a": {"Cr": 0.008}}}, "ground_state": {"method": "r²SCAN", "program": "dft", "energy_above_hull_meV_per_atom": 8, "magnetic_order": "antiferromagnetic"}, "notes_on_the_results": {"notes": ["Spin–orbit coupling is added to the collinear state by second variation. In r²SCAN the spin moments within atomic spheres are Cr ±2.70 μB.", "The spins lie in the plane at right angles to c. Along c they cost 0.202 meV per magnetic atom more, so K = −0.188 MJ/m³, to within about 0.016 from the k-points and how they are summed.", "In meV per magnetic atom, the energy along a less that along c is made of −0.248 from spin–orbit coupling in second variation with smearing, +0.034 from removing the smearing and +0.012 from the dipolar fields between the atoms (without a sample's shape). Half the change in each element's spin–orbit energy is Sc −0.006, Cr +0.024, Rh −0.252. That splits what two elements cause together equally between them, and would add up to the first part if second order were exact.", "Orbital moments are means over a site's atoms, projected on orthogonalised (Löwdin) atomic orbitals, in second variation, and positive where parallel to the atom's spin.", "The dipolar part is summed over the spin density of the run without spin–orbit coupling. It leaves out each atom's field on itself, taking an atom to be all the points that lie nearest to it.", "In its projected form, r²SCAN sees the spin density only along the direction that is being tested, so a tilt of the spins away from that direction has no exchange field.", "The finest k-mesh has 1,024 points. The directions' energies are summed on it by tetrahedra, which have no smearing but converge more slowly with the k-mesh. The density, the spin and orbital moments and the elements' shares have a Gaussian smearing of 0.1 eV. The PAW data and the cutoff, of 528 eV, are the defaults of the DFT code."]}, "run_times": {"this_property": ["r²SCAN single point (24 atoms, 128 k-points, spin-polarised): 41 s on 8 vCPUs (Intel Xeon).", "NumPy and SciPy, dipolar sum over the spin density: 13 s on 8 vCPUs (Intel Xeon).", "r²SCAN single point with force-theorem magnetic anisotropy, continued from the converged state, 2 runs (24 atoms, 128 k-points, spin-polarised): 2.4 min and 6.6 min (1,024-point k-mesh for the non-self-consistent bands) on 8 vCPUs (Intel Xeon).", "Together these used 80 vCPU-minutes."]}}